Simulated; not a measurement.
{"material": "amorphous Hf₇₈Nb₁₅Al₇ oxide", "family": "amorphous high-κ oxides", "design": {"base": "Hf", "second": "Nb", "second_percent": 15, "third": "Al", "third_percent": 7, "fourth": null, "fourth_percent": 0, "nitrogen": 0}, "nominal_atomic_percent": {"Al": 2.3, "Hf": 25.66, "Nb": 4.93, "O": 67.11}, "method": "One cell of this glass, which learned potentials quenched from the melt and DFT then relaxed. One cell's values scatter about the glass's. Springs kept the hot anions from pairing. So fast a quench leaves more disorder than a real glass has, and the composition may really crystallise or unmix. VASP then calculated the cells in r²SCAN+rVV10 at one k-point, without spin. A cell counts as relaxed if no force is over 0.15 eV/Å. A learned potential proposes how the ions follow a strain or a field, and directions in which it slides are pinned. That can leave one cell's modulus a fifth too high. The moduli are Voigt's averages, an upper bound. Neighbours are counted within 1.32 times the cation's usual distance to its three nearest anions, and their means are over the cations. The mean bond length averages each kind of bond's median. The formation energy is from the elements' crystals and molecules, whose runs had their own cutoff and k-meshes, with no correction. The electrons' responses are plain r²SCAN's. The spectrum is of independent electrons on a finer mesh, with the empty bands raised by HSE06's shift. Tauc's line is fitted where α is 30,000 to 200,000 per cm, and no gap is given where it ends well below the cells' lowest transitions. The index is at 633 nm, from ε∞ in a finite field, with that spectrum's dispersion.", "check_against_measurements": {"summary": "Against measurements on dense films and bulk glasses of oxides and oxynitrides, this method's mean error, and its root-mean-square error in a change, were: density 1% low and 5% (45 cases); Young's modulus 18% low and 21% (29 cases); index 1% high and 3% (34 cases); dielectric constant κ 3% low and 37% (76 cases); Tauc gap 13% low and 23% (31 cases, and 1 with no value). Over amorphous materials of all sorts, they were 1% high and 2% for 50 bond lengths, and 1% high and 13% for 53 coordination numbers. No formation energy or thermal conductivity was compared.", "properties": {"density": {"bar": "met", "least_change_taken_as_resolved": "12%"}, "Young's modulus": {"bar": "missed, with an error in a change of 21% (23% among films), against a bar of 11% and 64% for predicting no change", "least_change_taken_as_resolved": "26%"}, "refractive index": {"bar": "missed, with an error in a change of 4.1% among films, against a bar of 3.5% and 19% for predicting no change", "least_change_taken_as_resolved": "7%"}, "dielectric constant κ": {"bar": "missed, with an error in a change of 37% (45% among films), against a bar of 15% and 90% for predicting no change", "least_change_taken_as_resolved": "57%"}, "Tauc gap": {"bar": "missed, with an error in a change of 23%, against a bar of 9% and 39% for predicting no change", "least_change_taken_as_resolved": "26%"}, "mean bond length": {"bar": "missed, with an error in a change of 2.7% among films, against a bar of 2% and 22% for predicting no change", "least_change_taken_as_resolved": "4%"}, "mean coordination number": {"bar": "missed, with an error in a change of 13% (15% among films), against a bar of 10% and 69% for predicting no change", "least_change_taken_as_resolved": "17%"}}}, "atoms_in_the_cell": {"Al": 3, "Hf": 25, "Nb": 5, "O": 67}, "density_g_per_cm3": 8.429, "youngs_modulus_gpa": 171.162, "mean_coordination": 6.485, "mean_bond_length_angstrom": 2.083, "formation_energy_ev_per_atom": -3.545, "static_dielectric_constant": 18.958, "refractive_index": 2.121, "tauc_gap_ev": 4.219, "bulk_modulus_gpa": 152.554, "shear_modulus_gpa": 65.18, "electronic_dielectric_constant": 4.35, "hse06_gap_between_levels_at_gamma_ev": 4.569, "failures": [], "structure_from_the_learned_potential": {"cubic_cell_side_angstrom": 10.65, "positions_angstrom": {"Al": [[5.508, 5.996, 2.015], [4.005, 9.5, 3.371], [0.653, 0.496, 3.139]], "Hf": [[5.941, 0.412, 5.488], [1.806, 9.171, 0.687], [5.729, 7.664, 4.642], [2.866, 6.543, 3.347], [9.236, 2.584, 1.561], [6.357, 3.798, 3.952], [9.983, 5.6, 0.576], [0.718, 2.413, 6.73], [5.703, 5.89, 8.238], [7.292, 0.385, 2.623], [10.323, 8.333, 3.239], [4.932, 8.618, 0.534], [4.906, 3.231, 0.632], [8.838, 2.182, 4.934], [3.073, 5.759, 10.248], [10.404, 7.328, 8.549], [3.105, 4.306, 6.329], [1.709, 3.686, 1.92], [9.002, 3.777, 8.705], [0.374, 9.811, 6.298], [3.675, 0.541, 8.13], [3.176, 7.606, 6.721], [6.705, 0.722, 10.104], [6.12, 2.691, 7.703], [8.072, 8.333, 0.79]], "Nb": [[1.58, 2.14, 9.775], [8.391, 7.817, 6.236], [6.177, 9.036, 8.184], [10.121, 4.97, 5.267], [3.552, 2.087, 4.016]], "O": [[10.619, 6.447, 4.269], [9.559, 8.821, 5.096], [7.674, 2.183, 9.012], [3.649, 0.25, 4.431], [9.442, 7.098, 1.84], [6.49, 7.125, 1.005], [5.623, 5.807, 3.811], [3.178, 6.106, 8.199], [3.741, 2.898, 2.235], [5.298, 7.66, 9.295], [4.57, 1.566, 6.654], [7.773, 2.553, 3.023], [1.012, 4.538, 6.58], [8.339, 0.929, 0.795], [9.008, 7.18, 10.043], [0.777, 8.283, 9.919], [1.275, 8.08, 7.09], [7.213, 4.556, 8.14], [8.75, 4.015, 0.132], [4.643, 7.73, 2.594], [6.471, 9.776, 1.174], [0.519, 2.27, 0.722], [9.761, 1.294, 3.158], [9.524, 8.918, 7.567], [8.571, 9.336, 2.524], [10.643, 3.213, 4.712], [0.419, 9.966, 1.825], [1.594, 7.781, 2.423], [1.333, 5.406, 0.595], [9.38, 3.335, 6.776], [4.975, 4.983, 10.014], [4.994, 2.053, 9.37], [10.623, 2.32, 8.769], [10.317, 4.238, 2.149], [3.789, 5.581, 1.615], [7.476, 9.428, 9.581], [5.555, 1.717, 3.79], [3.547, 9.828, 1.663], [7.654, 7.143, 4.678], [1.781, 0.373, 7.197], [4.433, 3.733, 4.78], [8.308, 4.417, 4.673], [10.371, 5.301, 9.126], [2.785, 3.465, 10.642], [10.085, 0.951, 6.074], [2.374, 2.571, 5.493], [6.896, 2.466, 5.821], [4.925, 10.111, 9.672], [6.146, 4.308, 1.895], [0.946, 9.865, 4.33], [5.164, 6.898, 6.473], [6.647, 9.067, 6.164], [5.949, 1.619, 1.101], [4.841, 4.238, 7.363], [5.772, 9.665, 3.829], [1.809, 1.789, 3.027], [2.874, 6.071, 5.421], [2.445, 2.708, 8.122], [2.052, 4.767, 3.471], [3.572, 8.264, 4.679], [6.381, 0.337, 7.731], [2.263, 0.407, 9.944], [7.76, 0.423, 4.637], [9.477, 6.315, 6.745], [4.175, 9.369, 7.328], [3.161, 7.697, 0.094], [7.265, 7.374, 7.853]]}}, "structure_relaxed_by_dft": {"cubic_cell_side_angstrom": 10.62, "positions_angstrom": {"Al": [[5.484, 5.977, 2.013], [3.97, 9.468, 3.363], [0.643, 0.487, 3.127]], "Hf": [[5.895, 0.41, 5.472], [1.802, 9.154, 0.677], [5.713, 7.654, 4.622], [2.845, 6.519, 3.354], [9.207, 2.573, 1.559], [6.342, 3.789, 3.951], [9.947, 5.583, 0.58], [0.711, 2.394, 6.712], [5.695, 5.87, 8.225], [7.271, 0.381, 2.62], [10.292, 8.304, 3.221], [4.919, 8.603, 0.533], [4.891, 3.216, 0.626], [8.805, 2.166, 4.927], [3.048, 5.751, 10.223], [10.364, 7.298, 8.509], [3.101, 4.281, 6.311], [1.707, 3.681, 1.92], [8.98, 3.763, 8.675], [0.367, 9.786, 6.28], [3.664, 0.544, 8.122], [3.163, 7.587, 6.709], [6.702, 0.717, 10.07], [6.108, 2.686, 7.677], [8.053, 8.322, 0.783]], "Nb": [[1.574, 2.128, 9.749], [8.371, 7.799, 6.205], [6.153, 8.998, 8.144], [10.119, 4.946, 5.223], [3.533, 2.075, 4.01]], "O": [[0.027, 6.445, 4.25], [9.553, 8.79, 5.072], [7.671, 2.17, 8.971], [3.655, 0.243, 4.449], [9.406, 7.079, 1.837], [6.462, 7.109, 1.003], [5.604, 5.789, 3.812], [3.166, 6.091, 8.176], [3.729, 2.88, 2.224], [5.269, 7.64, 9.267], [4.548, 1.576, 6.637], [7.751, 2.549, 3.02], [1.008, 4.52, 6.564], [8.34, 0.911, 0.777], [8.989, 7.164, 10.017], [0.79, 8.241, 9.874], [1.257, 8.055, 7.064], [7.195, 4.538, 8.12], [8.727, 3.993, 0.128], [4.613, 7.702, 2.589], [6.46, 9.757, 1.155], [0.523, 2.258, 0.733], [9.718, 1.274, 3.155], [9.478, 8.898, 7.534], [8.548, 9.318, 2.517], [0.0, 3.175, 4.694], [0.4, 9.938, 1.81], [1.597, 7.771, 2.406], [1.323, 5.394, 0.616], [9.353, 3.328, 6.745], [4.951, 4.97, 9.991], [4.989, 2.046, 9.339], [10.592, 2.32, 8.749], [10.281, 4.225, 2.164], [3.761, 5.555, 1.619], [7.452, 9.393, 9.543], [5.535, 1.719, 3.778], [3.539, 9.814, 1.658], [7.645, 7.157, 4.623], [1.761, 0.379, 7.197], [4.411, 3.719, 4.761], [8.285, 4.427, 4.658], [10.347, 5.285, 9.104], [2.771, 3.453, 10.609], [10.04, 0.937, 6.068], [2.362, 2.551, 5.494], [6.865, 2.477, 5.789], [4.914, 10.086, 9.633], [6.117, 4.294, 1.89], [0.967, 9.847, 4.322], [5.16, 6.922, 6.483], [6.617, 9.043, 6.136], [5.956, 1.622, 1.098], [4.842, 4.239, 7.329], [5.746, 9.643, 3.798], [1.796, 1.78, 3.028], [2.888, 6.052, 5.417], [2.451, 2.698, 8.107], [2.05, 4.72, 3.5], [3.555, 8.243, 4.678], [6.365, 0.341, 7.706], [2.272, 0.39, 9.927], [7.722, 0.413, 4.638], [9.451, 6.289, 6.696], [4.156, 9.36, 7.293], [3.155, 7.685, 0.088], [7.262, 7.339, 7.835]]}}, "run_times": ["melt and quench on the learned potential PET-MAD-S 1.6 (with VASP's single points, to correct its pressure), 6 runs (98 to 103 atoms): 6,645 to 8,785 s each on 4 vCPUs (AMD EPYC).", "r²SCAN+rVV10 relaxation in VASP, 6 runs (98 to 103 atoms): 451 to 1,368 s each on 16 vCPUs (AMD EPYC, Intel Xeon).", "r²SCAN response to a field in VASP, 4 runs (98 to 103 atoms): 1,246 to 2,155 s each on 16 vCPUs (AMD EPYC, Intel Xeon).", "r²SCAN+rVV10 force constants in VASP, 4 runs (98 to 103 atoms): 763 to 1,267 s each on 16 vCPUs (AMD EPYC, Intel Xeon).", "r²SCAN+rVV10 elastic constants in VASP, 6 runs (98 to 103 atoms): 1,220 to 1,778 s each on 16 vCPUs (AMD EPYC, Intel Xeon).", "HSE06 levels in VASP, 4 runs (98 to 103 atoms): 228 to 371 s each on 16 vCPUs (AMD EPYC).", "r²SCAN optical spectrum in VASP, 4 runs (98 to 103 atoms): 604 to 968 s each on 16 vCPUs (AMD EPYC)."]}